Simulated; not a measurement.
{"formula": "Hf2TiPd4As4", "space_group": "Pm", "property": "surface energy and work function", "of": {"face": "(0 0 1)", "terminations": ["half a plane of As, with Hf at 1.49 Å beneath it as cut", "half a plane of As, with Pd at 0.41 Å, Pd at 1.35 Å, As at 1.76 Å and Ti at 2.28 Å beneath it as cut"]}, "method": {"name": "r²SCAN on a slab", "program": "dft", "known_error": "In our r²SCAN tests, work functions were 0.2 eV too low on average and up to 0.7 (37 faces of 16 crystals), and five elements' mean surface energies within 21% of measurement; compounds' are untested."}, "notes": ["The surface stress is rough: in our test on one face of a metal, it went from 0.8 to 1.9 N/m with the mesh and the thickness.", "The cut leaves half of one plane on each side, and a face that ends in a whole plane can have very different values.", "The cut breaks 12.0 Hf–Pd (2.89 to 2.95 Å), 12.0 Pd–As (2.47 to 2.76 Å), 4.0 Hf–As (2.89 Å) and 2.0 Ti–As (2.53 Å) bonds per nm², for the two new faces together.", "The slab's two sides differ, so its energy and stress are their means, and any pair of numbers is in the order of the terminations.", "The slab is bare and stoichiometric. A learned potential (PET-OMat) chose its cut and starting positions, from which r²SCAN relaxed it, with its middle held. A reconstruction may have been missed, and no other thickness was tried.", "The values leave out spin–orbit coupling."], "caution": "The crystal's structure or ground state is in some doubt; see the notes after the results.", "values": {"mean_surface_energy_J_per_m2": 1.38, "work_function_eV": [5.0, 4.83], "mean_tensile_surface_stress_averaged_over_directions_N_per_m": 0.7, "outer_atoms_move_out_from_slab_middle_A": [{"As": -0.06}, {"As": -0.11}]}, "structure": {"cell": {"a": 6.489, "b": 3.863, "c": 7.662, "beta": 90.76}, "sites": [["Hf", "1a", 0, 0, 0], ["Hf", "1b", 0.0871, 0.5, 0.3809], ["Ti", "1a", 0.5042, 0, 0.8724], ["Pd", "1a", 0.3988, 0, 0.259], ["Pd", "1a", 0.9094, 0, 0.6286], ["Pd", "1b", 0.1795, 0.5, 0.7508], ["Pd", "1b", 0.6928, 0.5, 0.1263], ["As", "1a", 0.3289, 0, 0.5752], ["As", "1a", 0.7995, 0, 0.3163], ["As", "1b", 0.2941, 0.5, 0.0612], ["As", "1b", 0.7616, 0.5, 0.8043]], "relaxed_in": "r²SCAN", "starting_structure": "a calculated one from the Open Quantum Materials Database", "slab": {"atoms": 44, "thickness_A": 15.3, "surface_cell": {"a": 7.55, "b": 7.55, "gamma": 61.5}}}, "ground_state": {"method": "r²SCAN", "program": "dft", "energy_above_hull_meV_per_atom": 5, "magnetic_order": "none"}, "notes_on_the_results": {"notes": ["Another cut of this face gives 1.47 J/m², as the mean of its two sides.", "The remaining notes are on the crystal's structure and ground state.", "The ground state's bands, in r²SCAN, touch or overlap only slightly, and that functional can close a real gap."]}, "run_times": {"this_property": ["The learned potential PET-OMat, first guess at the structure, which DFT may not use (11 atoms): 10 s on 4 vCPUs (AMD EPYC).", "The learned potential PET-OMat, screening and relaxations of candidate slabs, 3 runs (at most 112 atoms): from 60 s (1 face) to 4.2 min (15 faces) on 16 vCPUs (Intel Xeon), summing to 6.5 min.", "r²SCAN relaxation in a fixed cell, 6 runs (cell with vacuum): from 59 s (33 atoms, 40 k-points, 6 steps) to 10 min (66 atoms, 20 k-points, 7 steps) on 16 vCPUs, summing to 20 min.", "r²SCAN single point, 12 runs: from 24 s (11 atoms, 1,134 k-points) to 6.0 min (66 atoms, 42 k-points, cell with vacuum) on 16 vCPUs, summing to 25 min.", "Together these used 14 vCPU-hours.", "These runs were for 6 cuts of its faces together."]}}